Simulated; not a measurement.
{"formula": "Sr5Ca2Bi5", "space_group": "C2/m", "property": "relaxed structure and formation energy", "method": {"name": "r²SCAN+rVV10", "program": "dft"}, "notes": ["A learned potential took the relaxation's first steps, and DFT finished it. No distortion of lower symmetry was looked for, except any that an order of spins or orbitals brings, so the crystal may be unstable against one.", "The values with spin–orbit coupling rest on a further run, with no atom moved. All the others leave it out.", "The hull is built from a list of measured and predicted phases of these elements, in the same method. Most of those were relaxed by a learned potential and then loosely by DFT, which in a few left the potential's cell as it was.", "Without spin–orbit coupling, which lowers free atoms of Tl, Pb, Bi and Po, the cohesive energy is too high.", "The states at the Fermi level are averaged over about 0.1 eV.", "A label such as Sr1 counts that element's sites, in the structure's order.", "The formation energy is relative to fcc Sr (ferromagnetic in r²SCAN+rVV10, unlike the real metal; the moments lower that metal by about 8 meV per Sr atom), fcc Ca and rhombohedral Bi.", "Our list of phases has no other structure of this formula, so none was compared."], "structure": {"cell": {"a": 16.275, "b": 4.526, "c": 13.534, "beta": 107.27}, "sites": [["Sr", "2a", 0, 0, 0], ["Sr", "4i", 0.1594, 0, 0.5511], ["Sr", "4i", 0.247, 0, 0.8576], ["Ca", "4i", 0.4525, 0, 0.7103], ["Bi", "2d", 0, 0.5, 0.5], ["Bi", "4i", 0.1896, 0, 0.3034], ["Bi", "4i", 0.3889, 0, 0.0914]], "relaxed_in": "r²SCAN+rVV10", "before_relaxation": {"source": "a calculated one from the Alexandria database", "space_group": "C2/m", "cell": {"a": 16.483, "b": 4.547, "c": 13.742, "beta": 107.19}, "sites": [["Sr", "2a", 0, 0, 0], ["Sr", "4i", 0.1585, 0, 0.5498], ["Sr", "4i", 0.248, 0, 0.8588], ["Ca", "4i", 0.454, 0, 0.71], ["Bi", "2d", 0, 0.5, 0.5], ["Bi", "4i", 0.1898, 0, 0.3036], ["Bi", "4i", 0.3887, 0, 0.0916]]}}, "values": {"formation_energy_eV_per_atom": -1.017, "energy_above_hull_meV_per_atom": 90, "cohesive_energy_eV_per_atom": 3.26, "band_gap_eV": 0.0, "states_at_fermi_level_per_eV_per_atom": 0.27, "unenhanced_sommerfeld_coefficient_mJ_per_K2_per_mol_of_atoms": 0.63, "density_g_per_cm3": 5.45, "volume_Å3_per_atom": 39.66, "magnetic_order": "none", "formation_energy_with_spin_orbit_eV_per_atom": -1.017, "band_gap_with_spin_orbit_eV": 0.0, "states_at_fermi_level_with_spin_orbit_per_eV_per_atom": 0.26, "dimensions_of_bonding": 3, "is_polar": false, "nearest_neighbours_Å": {"Ca–Bi": 3.12, "Sr–Bi": 3.32}, "neighbours": {"Sr1": "4 Bi at 3.35 Å [square, angles 85 to 95°]", "Sr2": "5 Bi (2 at 3.36, 2 at 3.49 and 1 at 3.53 Å), 3 Sr (1 at 3.97 and 2 at 4.26 Å) and 2 Ca at 4.14 Å", "Sr3": "5 Bi (1 at 3.32, 2 at 3.38 and 2 at 3.50 Å) and 1 Sr at 3.97 Å", "Ca": "4 Bi (1 at 3.12, 1 at 3.16 and 2 at 3.20 Å) [tetrahedron, angles 90 to 117°]", "Bi1": "2 Ca at 3.16 Å and 4 Sr at 3.36 Å", "Bi2": "2 Ca at 3.20 Å and 5 Sr (2 at 3.49, 2 at 3.50 and 1 at 3.53 Å)", "Bi3": "1 Ca at 3.12 Å and 5 Sr (1 at 3.32, 2 at 3.35 and 2 at 3.38 Å)"}, "lowest_mixture_of_other_formulas": [{"formula": "Sr4Bi3", "space_group": "Pbam", "share_of_atoms": 0.583, "formation_energy_eV_per_atom": -1.121, "structure_is_by_analogy": true}, {"formula": "SrCa2Bi2", "space_group": "P-3m1", "share_of_atoms": 0.417, "formation_energy_eV_per_atom": -1.088, "structure_is_by_analogy": true}], "energy_above_that_mixture_meV_per_atom": 90}, "notes_on_the_results": {"notes": ["The Sr₄Bi₃ in the mixture lies 22 meV per atom below a measured form, which is in space group I-43d (COD 4344124).", "No moments survive from a start with parallel spins."], "on_the_method": {"known_error": "On compounds with a large volume per atom in our tests, it missed measured formation enthalpies by 0.06 eV per atom and volumes by 1.7% on average. Its competing phases and elements may have used any of our builds. Put on one zero, their energies agreed within 0.13 meV per atom in nine of ten, but about one magnetic run in fifty ended in another state."}}, "run_times": {"relaxation_and_ground_state": ["The learned potential PET-MAD, first guess at the structure, which DFT may not use (12 atoms): 11 s on 4 vCPUs (AMD EPYC).", "r²SCAN+rVV10 single point (12 atoms, 25 k-points, spin-polarised): 15 s on 4 vCPUs (AMD EPYC).", "r²SCAN+rVV10 single point, 2 runs (12 atoms, 80 k-points, light settings): 5 s and 11 s (spin-polarised) on 16 vCPUs (AMD EPYC).", "r²SCAN+rVV10 relaxation, 2 runs (12 atoms): 24 s (96 k-points, 7 steps) and 26 s (225 k-points, 4 steps) on 16 vCPUs (AMD EPYC).", "r²SCAN+rVV10 single point with band energies (12 atoms, 120 k-points, bands at 168 k-points): 24 s on 16 vCPUs (AMD EPYC).", "r²SCAN+rVV10 single point with density of states (12 atoms, 60 k-points, 480-point k-mesh for the density of states): 23 s on 16 vCPUs (AMD EPYC).", "r²SCAN+rVV10+SOC single point with density of states (12 atoms, 60 k-points, 480-point k-mesh for the density of states): 84 s on 16 vCPUs (AMD EPYC).", "Together these used 54 vCPU-minutes."]}}